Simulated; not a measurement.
{"formula": "Ca3Al2O6", "space_group": "I4/mmm", "property": "point defect", "of": {"defect": "interstitial H"}, "method": {"name": "r²SCAN supercell at one k-point, searched from several starting structures in PBEsol, corrected for its size, and set against HSE06's band edges", "program": "VASP 6.6.1, with our DFT code for the band edges and the permittivity, and pydefect 0.10.1 for the correction", "known_error": "Hydrogen's levels were 0.07 eV from measured ones on average in eight semiconductors, though in wide gaps it came out deep where a shallow state is also seen; formation energies were 0.5 eV off for Schottky and Frenkel pairs, nearly all in halides, and a like calculation of neutral oxygen vacancies was 0.8 eV off."}, "notes": ["Charges from +1 to −1 were calculated, in a supercell of 99 atoms whose images lie 11.0 Å apart. There, at one mean-value k-point, away from Γ, VASP relaxed ten defect structures with PBEsol, and then, with r²SCAN, the best at each charge that the defect held. A relaxation stops, often at its first step in the second functional, once it is predicted to gain under 4 meV more in the first or 8 meV in the second, and that gain is counted. One that runs out of steps may have up to 50 meV left. The size correction (after Kumagai and Oba) uses a static permittivity of 12.1 to 17.3 by axis.", "Only its likeliest places were calculated, so a lower one may have been missed. Only the nearest neighbours are listed, so longer bonds may be left out. HSE06 often makes so wide a gap too narrow, by a few tenths of an eV or, in the widest, by over 2 eV, so levels may lie further from one edge or both than is given, and one just inside the true gap may be missed. The edges' error also passes into the formation energies of charged states, and of those with a shallow or localised carrier.", "The remaining notes are on the crystal's structure and ground state.", "The gap in r²SCAN is typically 20 to 30% too narrow, by our tests."], "caution": "Some of these results are doubtful; see the notes after them.", "values": {"host_band_gap_eV": 4.21, "stable_charges": [1, -1], "transition_levels": [{"charges": "+1/-1", "above_valence_band_eV": 1.65, "below_conduction_band_eV": 2.56}], "formation_energy_with_fermi_level_at_valence_band_top_eV": {"+1": -0.29, "-1": 3.0}, "formation_energy_with_fermi_level_in_mid_gap_eV": 0.9, "growth_for_these_energies": {"favours_the_defect": "most", "chemical_potentials_from_elements_at_0_K_eV": {"H": -0.71}, "in_equilibrium_with": ["H₂ gas at 1000 K and 1 bar"]}}, "structure": {"cell": {"a": 3.655, "c": 18.892}, "sites": [["Ca", "2a", 0, 0, 0], ["Ca", "4e", 0, 0, 0.1829], ["Al", "4e", 0, 0, 0.3975], ["O", "4e", 0, 0, 0.3031], ["O", "8g", 0, 0.5, 0.0832]], "relaxed_in": "r²SCAN", "starting_structure": "a calculated one from the Open Quantum Materials Database"}, "ground_state": {"method": "r²SCAN", "program": "our DFT code", "energy_above_hull_meV_per_atom": 42, "magnetic_order": "none"}, "notes_on_the_results": {"notes": ["Aligned by the mean electrostatic potential, HSE06's valence-band top lies 0.82 eV below r²SCAN's, and its conduction-band bottom 0.18 eV above r²SCAN's, whose gap is 3.21 eV with the supercell's settings. Unless it is said below, a deep level stays put while those edges move, so its depth changes by that edge's shift.", "The level (+1/−1) takes more than one electron at once (negative U), and there the charge 0 lies 1.21 eV higher with its hole self-trapped (and its self-interaction taken out).", "At a charge of +1, it has 1 O at 0.97 Å. At a charge of −1, it has 2 Al at 1.81 Å and 4 Ca at 2.53 Å.", "These further numbers aren't settled. The distortion that traps the hole costs 1.27 eV, so that its light would peak at 2.51 eV.", "With the Fermi level at the valence-band top, the formation energy is 2.57 eV at a charge of 0. By these runs that charge is never stable.", "H₂ is taken as no richer than at 1000 K and 1 bar, and all else is at 0 K. Steam and hydrogen's other gaseous compounds are counted only as solids at 0 K, so in a crystal that hydrogen reduces easily the true formation energy is higher. With the Fermi level less than 0.29 eV above the valence-band top, or less than 1.21 eV below the conduction-band bottom, its energy is below zero, so it would form until it had pushed the Fermi level back."]}, "run_times": {"this_property": ["Our DFT code, r²SCAN single point (11 atoms, 100 k-points): 6 s on 4 vCPUs (Intel Xeon Platinum 8488C).", "Our DFT code, HSE06 single point with band energies (11 atoms, 49 k-points, bands at 1 k-point): 10 s on 16 vCPUs (AMD EPYC).", "Our DFT code, r²SCAN single point with band energies (11 atoms, 144 k-points, bands at 4 k-points): 5 s on 4 vCPUs (Intel Xeon 6975P-C).", "Our DFT code, r²SCAN DFPT Γ-point phonons, permittivity and Born charges with their ground state (11 atoms, 100 k-points, further k-points of its own for the field's response): 15 s on 16 vCPUs (AMD EPYC).", "pydefect, finite-size charge corrections, 17 runs: 2 to 5 s each on 4 vCPUs, summing to 44 s.", "Its runs, timed or not, include those on the perfect crystal, and any on an element, but not those behind its hull of competing phases."]}}